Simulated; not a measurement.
{"formula": "CsFeMo2O8", "space_group": "P-3", "property": "Bader charges", "method": {"name": "r²SCAN+U (U = 2.5 eV on Fe and 2.7 eV on Mo), with Bader's analysis of the density", "program": "our DFT code", "known_error": "In our tests on over 100 crystals, our DFT code's and VASP's mean charges of an element differed by 0.01 e in the median, and by about 0.3 e at most, in perchlorates, where our DFT code's match a calculation with all the electrons."}, "notes": ["Sites are numbered by element in the order of the structure's list, and are given only where an element's atoms differ by 0.05 e or more.", "A Bader charge is not an oxidation state: in a salt it's usually smaller, and in an alloy it also counts how the atoms share the space.", "Our own script averages the atoms' charges, and gives any maximum of the density on a bond between two like atoms of a non-metal or metalloid to those atoms.", "The remaining notes are on the crystal's structure and ground state.", "In our tests on oxides, the gap in r²SCAN with a U missed measured ones by 0.5 eV on average, and was about as often too wide as too narrow.", "r²SCAN+U can choose the wrong magnetic order, or give one to a crystal that really has none."], "structure": {"cell": {"a": 5.567, "c": 8.219}, "sites": [["Cs", "1a", 0, 0, 0], ["Fe", "1b", 0, 0, 0.5], ["Mo", "2d", "1/3", "2/3", 0.2928], ["O", "2d", "1/3", "2/3", 0.083], ["O", "6g", 0.0882, 0.3248, 0.3577]], "relaxed_in": "r²SCAN+U (U = 2.5 eV on Fe and 2.7 eV on Mo)", "starting_structure": "a calculated one from the Materials Project"}, "values": {"mean_charges_e": {"Cs": 0.91, "Fe": 2.06, "Mo": 2.76, "O": -1.06}, "charges_of_unlike_sites_e": {"O1": -0.97, "O2": -1.09}, "mean_basin_volumes_Å3": {"Cs": 35.5, "Fe": 7.4, "Mo": 11.5, "O": 17.9}}, "ground_state": {"method": "r²SCAN+U", "program": "our DFT code", "energy_above_hull_meV_per_atom": 0, "magnetic_order": "antiferromagnetic"}, "notes_on_the_results": {"notes": ["The basins leave out 5% of the cell, where the density is under 0.001 electrons per bohr³."]}, "run_times": {"this_property": ["Our DFT code, r²SCAN+U single point with Bader charges (24 atoms, 96 k-points, spin-polarised): 80 s on 16 vCPUs (AMD EPYC)."]}}